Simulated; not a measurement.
{"series": "interstitial H in a stack of Al₀.₂₅Ga₀.₇₅N on GaN(0001), by its depth at interface 1, the Ga face, (0001), of GaN under Al₀.₂₅Ga₀.₇₅N", "what_changes": "its depth, and with it the local bonds and strain, and the potential of any built-in field, which in a glass is an accident of this small cell", "about": "These values are gathered from the members' own records, and the series may have further members that aren't given here. A pair of members is compared in the methods that have both. The methods disagree on it if two put it in opposite orders, each by more than any stated margin, and it's otherwise too close to tell if one is within that margin. Signs are counted likewise. A percentage is null where the mean size is within the margin. Agreement between methods doesn't show that they're right.", "quantities": [{"quantity": "the formation energy of charge +1, in eV, with atoms exchanged with their elements and the Fermi level at the valence edge of GaN", "methods_and_checks": ["Plane-wave PAW DFT, with waves that fade out about a cutoff of 510 eV and end at 561, the one k-point (¼, ¼, ¼) and 0.01 eV of Gaussian smearing. The meta-GGA r²SCAN and the screened hybrid HSE06 each relaxed all the atoms, at a fixed lattice. Each cell is a periodic stack of 200 to 350 atoms or so, and a charge's images are corrected for in a model of layered dielectrics. Each charge has the lowest form that a search found near that site with the charge kept at the defect. Where a level lies outside the stack's gap, one of its charges is only metastable, and may lie several eV over a form that gives its carrier to the bands. A layer's band edges are calculated apart, in the same functional on a k-mesh, and lined up by the potential at its inner atoms. They are the bulk material's, and lack a thin layer's confinement, though a monolayer's are those of the lone sheet. A crystal's have r²SCAN's shift from spin–orbit coupling, which nothing else has, and a glass's lie in the tails of its bands. Against 10 measured levels of dangling bonds at Si and SiC under SiO₂, HSE06 was 0.58 eV off on average (28% of the gap). That failed our check, as it did no better between like cases than predicting no change. On Si its +1/0 levels were on average 0.31 eV too low (28%), and its 0/−1 levels 0.13 eV too high (12%). On SiC those of a C adatom over a second-layer C, which may not be the measured centre, were 2.01 eV too high (62%). Against 46 measured levels of main-group defects in bulk crystals, placed in the middle of such stacks' channels, HSE06 gave a value for 43, and was 0.13 eV off on average (7% of the gap). That missed our marks, but beat predicting no change between like cases. Against 24 measured levels of transition metals placed likewise, HSE06 was 0.18 eV off on average (13% of the gap). That passed our check. Against 7 measured valence offsets of heterojunctions, HSE06 was 0.12 eV off on average (23% of their size). That missed our marks, but beat predicting no change between like cases. HSE06's isotropic hyperfine couplings were a median of 22% from 9 measured ones. That missed our marks, but beat predicting no change between like cases."], "members": [{"member": "5.4 Å into the GaN from interface 2, the N face, (000-1), of GaN against Al₀.₂₅Ga₀.₇₅N (started beside N69)", "HSE06": -0.71, "HISS": -1.16, "r²SCAN": -0.1}, {"member": "5.0 Å into the GaN from interface 1, the Ga face, (0001), of GaN under Al₀.₂₅Ga₀.₇₅N (started beside N97)", "HSE06": -0.72, "HISS": -1.17, "r²SCAN": -0.11}, {"member": "2.4 Å into the GaN from interface 1, the Ga face, (0001), of GaN under Al₀.₂₅Ga₀.₇₅N (started beside N133)", "HSE06": -0.68, "HISS": -1.13, "r²SCAN": -0.07}, {"member": "0.2 Å into the Al₀.₂₅Ga₀.₇₅N from interface 1, the Ga face, (0001), of GaN under Al₀.₂₅Ga₀.₇₅N (started beside N161)", "HSE06": -0.62, "HISS": -1.08, "r²SCAN": -0.02}, {"member": "2.7 Å into the Al₀.₂₅Ga₀.₇₅N from interface 1, the Ga face, (0001), of GaN under Al₀.₂₅Ga₀.₇₅N (started beside N193)", "HSE06": -0.58, "HISS": -1.04, "r²SCAN": 0.06}, {"member": "5.3 Å into the Al₀.₂₅Ga₀.₇₅N from interface 1, the Ga face, (0001), of GaN under Al₀.₂₅Ga₀.₇₅N (started beside N225)", "HSE06": -0.58, "HISS": -1.04, "r²SCAN": 0.05}], "agreement": {"margin": 0.05, "all methods": {"on_each_member's_sign": {"agree": 3, "disagree": 1, "too_close_to_tell": 2}, "on_each_pair's_order": {"agree": 8, "disagree": 0, "too_close_to_tell": 7}}, "HISS against HSE06": {"on_each_member's_sign": {"agree": 6, "disagree": 0}, "on_each_pair's_order": {"agree": 8, "disagree": 0, "too_close_to_tell": 7}, "mean_difference": -0.455, "mean_absolute_difference_as_percent_of_the_mean_size": 70.2, "mean_absolute_difference_in_changes_between_members_as_percent_of_their_mean_size": 7.8}, "r²SCAN against HSE06": {"on_each_member's_sign": {"agree": 3, "disagree": 1, "too_close_to_tell": 2}, "on_each_pair's_order": {"agree": 8, "disagree": 0, "too_close_to_tell": 7}, "mean_difference": 0.617, "mean_absolute_difference_as_percent_of_the_mean_size": 95.1, "mean_absolute_difference_in_changes_between_members_as_percent_of_their_mean_size": 22.6}}}, {"quantity": "the level +1/−1, in eV over the valence edge of GaN", "methods_and_checks": ["Plane-wave PAW DFT, with waves that fade out about a cutoff of 510 eV and end at 561, the one k-point (¼, ¼, ¼) and 0.01 eV of Gaussian smearing. The meta-GGA r²SCAN and the screened hybrid HSE06 each relaxed all the atoms, at a fixed lattice. Each cell is a periodic stack of 200 to 350 atoms or so, and a charge's images are corrected for in a model of layered dielectrics. Each charge has the lowest form that a search found near that site with the charge kept at the defect. Where a level lies outside the stack's gap, one of its charges is only metastable, and may lie several eV over a form that gives its carrier to the bands. A layer's band edges are calculated apart, in the same functional on a k-mesh, and lined up by the potential at its inner atoms. They are the bulk material's, and lack a thin layer's confinement, though a monolayer's are those of the lone sheet. A crystal's have r²SCAN's shift from spin–orbit coupling, which nothing else has, and a glass's lie in the tails of its bands. Against 10 measured levels of dangling bonds at Si and SiC under SiO₂, HSE06 was 0.58 eV off on average (28% of the gap). That failed our check, as it did no better between like cases than predicting no change. On Si its +1/0 levels were on average 0.31 eV too low (28%), and its 0/−1 levels 0.13 eV too high (12%). On SiC those of a C adatom over a second-layer C, which may not be the measured centre, were 2.01 eV too high (62%). Against 46 measured levels of main-group defects in bulk crystals, placed in the middle of such stacks' channels, HSE06 gave a value for 43, and was 0.13 eV off on average (7% of the gap). That missed our marks, but beat predicting no change between like cases. Against 24 measured levels of transition metals placed likewise, HSE06 was 0.18 eV off on average (13% of the gap). That passed our check. Against 7 measured valence offsets of heterojunctions, HSE06 was 0.12 eV off on average (23% of their size). That missed our marks, but beat predicting no change between like cases. HSE06's isotropic hyperfine couplings were a median of 22% from 9 measured ones. That missed our marks, but beat predicting no change between like cases."], "members": [{"member": "in charge +1, 5.4 Å into the GaN from interface 2, the N face, (000-1), of GaN against Al₀.₂₅Ga₀.₇₅N; in charge −1, 5.5 Å into the GaN from interface 1, the Ga face, (0001), of GaN under Al₀.₂₅Ga₀.₇₅N (started beside N69)", "HSE06": 2.87, "HISS": 3.35, "TASK": 2.44, "r²SCAN": 2.26}, {"member": "in charge +1, 5.0 Å into the GaN from interface 1, the Ga face, (0001), of GaN under Al₀.₂₅Ga₀.₇₅N; in charge −1, 2.9 Å into the GaN from interface 1, the Ga face, (0001), of GaN under Al₀.₂₅Ga₀.₇₅N (started beside N97)", "HSE06": 2.88, "HISS": 3.36, "TASK": 2.44, "r²SCAN": 2.26}, {"member": "in charge +1, 2.4 Å into the GaN from interface 1, the Ga face, (0001), of GaN under Al₀.₂₅Ga₀.₇₅N; in charge −1, 2.9 Å into the GaN from interface 1, the Ga face, (0001), of GaN under Al₀.₂₅Ga₀.₇₅N (started beside N133)", "HSE06": 2.86, "HISS": 3.34, "TASK": 2.42, "r²SCAN": 2.24}, {"member": "in charge +1, 0.2 Å into the Al₀.₂₅Ga₀.₇₅N from interface 1, the Ga face, (0001), of GaN under Al₀.₂₅Ga₀.₇₅N; in charge −1, 2.3 Å into the Al₀.₂₅Ga₀.₇₅N from interface 1, the Ga face, (0001), of GaN under Al₀.₂₅Ga₀.₇₅N (started beside N161)", "HSE06": 2.79, "HISS": 3.27, "TASK": 2.37, "r²SCAN": 2.19}, {"member": "in charge +1, 2.7 Å into the Al₀.₂₅Ga₀.₇₅N from interface 1, the Ga face, (0001), of GaN under Al₀.₂₅Ga₀.₇₅N; in charge −1, 2.3 Å into the Al₀.₂₅Ga₀.₇₅N from interface 1, the Ga face, (0001), of GaN under Al₀.₂₅Ga₀.₇₅N (started beside N193)", "HSE06": 2.74, "HISS": 3.24, "TASK": 2.32, "r²SCAN": 2.12}, {"member": "in charge +1, 5.3 Å into the Al₀.₂₅Ga₀.₇₅N from interface 1, the Ga face, (0001), of GaN under Al₀.₂₅Ga₀.₇₅N; in charge −1, 4.8 Å into the Al₀.₂₅Ga₀.₇₅N from interface 1, the Ga face, (0001), of GaN under Al₀.₂₅Ga₀.₇₅N (started beside N225)", "HSE06": 2.77, "HISS": 3.25, "TASK": 2.34, "r²SCAN": 2.15}], "agreement": {"margin": 0.05, "HISS against HSE06": {"on_each_member's_sign": {"agree": 6, "disagree": 0}, "on_each_pair's_order": {"agree": 9, "disagree": 0, "too_close_to_tell": 6}, "mean_difference": 0.483, "mean_absolute_difference_as_percent_of_the_mean_size": 17.1, "mean_absolute_difference_in_changes_between_members_as_percent_of_their_mean_size": 9.3}, "TASK against HSE06": {"on_each_member's_sign": {"agree": 6, "disagree": 0}, "on_each_pair's_order": {"agree": 8, "disagree": 0, "too_close_to_tell": 7}, "mean_difference": -0.43, "mean_absolute_difference_as_percent_of_the_mean_size": 15.3, "mean_absolute_difference_in_changes_between_members_as_percent_of_their_mean_size": 15.0}, "r²SCAN against HSE06": {"on_each_member's_sign": {"agree": 6, "disagree": 0}, "on_each_pair's_order": {"agree": 8, "disagree": 0, "too_close_to_tell": 7}, "mean_difference": -0.615, "mean_absolute_difference_as_percent_of_the_mean_size": 21.8, "mean_absolute_difference_in_changes_between_members_as_percent_of_their_mean_size": 12.1}}}, {"quantity": "the level +1/0, in eV over the valence edge of GaN", "methods_and_checks": ["Plane-wave PAW DFT, with waves that fade out about a cutoff of 510 eV and end at 561, the one k-point (¼, ¼, ¼) and 0.01 eV of Gaussian smearing. The meta-GGA r²SCAN and the screened hybrid HSE06 each relaxed all the atoms, at a fixed lattice. Each cell is a periodic stack of 200 to 350 atoms or so, and a charge's images are corrected for in a model of layered dielectrics. Each charge has the lowest form that a search found near that site with the charge kept at the defect. Where a level lies outside the stack's gap, one of its charges is only metastable, and may lie several eV over a form that gives its carrier to the bands. A layer's band edges are calculated apart, in the same functional on a k-mesh, and lined up by the potential at its inner atoms. They are the bulk material's, and lack a thin layer's confinement, though a monolayer's are those of the lone sheet. A crystal's have r²SCAN's shift from spin–orbit coupling, which nothing else has, and a glass's lie in the tails of its bands. Against 10 measured levels of dangling bonds at Si and SiC under SiO₂, HSE06 was 0.58 eV off on average (28% of the gap). That failed our check, as it did no better between like cases than predicting no change. On Si its +1/0 levels were on average 0.31 eV too low (28%), and its 0/−1 levels 0.13 eV too high (12%). On SiC those of a C adatom over a second-layer C, which may not be the measured centre, were 2.01 eV too high (62%). Against 46 measured levels of main-group defects in bulk crystals, placed in the middle of such stacks' channels, HSE06 gave a value for 43, and was 0.13 eV off on average (7% of the gap). That missed our marks, but beat predicting no change between like cases. Against 24 measured levels of transition metals placed likewise, HSE06 was 0.18 eV off on average (13% of the gap). That passed our check. Against 7 measured valence offsets of heterojunctions, HSE06 was 0.12 eV off on average (23% of their size). That missed our marks, but beat predicting no change between like cases. HSE06's isotropic hyperfine couplings were a median of 22% from 9 measured ones. That missed our marks, but beat predicting no change between like cases."], "members": [{"member": "in charge +1, 5.4 Å into the GaN from interface 2, the N face, (000-1), of GaN against Al₀.₂₅Ga₀.₇₅N; in charge 0, 5.3 Å into the GaN from interface 1, the Ga face, (0001), of GaN under Al₀.₂₅Ga₀.₇₅N (started beside N69)", "note": "In HSE06 these two charges are never the lowest together.", "HSE06": 3.72, "HISS": 4.29, "TASK": 3.41, "r²SCAN": 3.03}, {"member": "in charge +1, 5.0 Å into the GaN from interface 1, the Ga face, (0001), of GaN under Al₀.₂₅Ga₀.₇₅N; in charge 0, 2.7 Å into the GaN from interface 1, the Ga face, (0001), of GaN under Al₀.₂₅Ga₀.₇₅N (started beside N97)", "note": "In HSE06 these two charges are never the lowest together.", "HSE06": 3.73, "HISS": 4.3, "TASK": 3.41, "r²SCAN": 3.04}, {"member": "in charge +1, 2.4 Å into the GaN from interface 1, the Ga face, (0001), of GaN under Al₀.₂₅Ga₀.₇₅N; in charge 0, 2.7 Å into the GaN from interface 1, the Ga face, (0001), of GaN under Al₀.₂₅Ga₀.₇₅N (started beside N133)", "note": "In HSE06 these two charges are never the lowest together.", "HSE06": 3.69, "HISS": 4.26, "TASK": 3.37, "r²SCAN": 2.99}, {"member": "in charge +1, 0.2 Å into the Al₀.₂₅Ga₀.₇₅N from interface 1, the Ga face, (0001), of GaN under Al₀.₂₅Ga₀.₇₅N; in charge 0, 2.5 Å into the Al₀.₂₅Ga₀.₇₅N from interface 1, the Ga face, (0001), of GaN under Al₀.₂₅Ga₀.₇₅N (started beside N161)", "note": "In HSE06 these two charges are never the lowest together.", "HSE06": 3.62, "HISS": 4.2, "TASK": 3.32, "r²SCAN": 2.94}, {"member": "in charge +1, 2.7 Å into the Al₀.₂₅Ga₀.₇₅N from interface 1, the Ga face, (0001), of GaN under Al₀.₂₅Ga₀.₇₅N; in charge 0, 2.5 Å into the Al₀.₂₅Ga₀.₇₅N from interface 1, the Ga face, (0001), of GaN under Al₀.₂₅Ga₀.₇₅N (started beside N193)", "note": "In HSE06 these two charges are never the lowest together.", "HSE06": 3.57, "HISS": 4.16, "TASK": 3.24, "r²SCAN": 2.85}, {"member": "in charge +1, 5.3 Å into the Al₀.₂₅Ga₀.₇₅N from interface 1, the Ga face, (0001), of GaN under Al₀.₂₅Ga₀.₇₅N; in charge 0, 5.0 Å into the Al₀.₂₅Ga₀.₇₅N from interface 1, the Ga face, (0001), of GaN under Al₀.₂₅Ga₀.₇₅N (started beside N225)", "note": "In HSE06 these two charges are never the lowest together.", "HSE06": 3.58, "HISS": 4.15, "TASK": 3.26, "r²SCAN": 2.86}], "agreement": {"margin": 0.05, "HISS against HSE06": {"on_each_member's_sign": {"agree": 6, "disagree": 0}, "on_each_pair's_order": {"agree": 9, "disagree": 0, "too_close_to_tell": 6}, "mean_difference": 0.575, "mean_absolute_difference_as_percent_of_the_mean_size": 15.7, "mean_absolute_difference_in_changes_between_members_as_percent_of_their_mean_size": 10.1}, "TASK against HSE06": {"on_each_member's_sign": {"agree": 6, "disagree": 0}, "on_each_pair's_order": {"agree": 8, "disagree": 0, "too_close_to_tell": 7}, "mean_difference": -0.317, "mean_absolute_difference_as_percent_of_the_mean_size": 8.7, "mean_absolute_difference_in_changes_between_members_as_percent_of_their_mean_size": 14.0}, "r²SCAN against HSE06": {"on_each_member's_sign": {"agree": 6, "disagree": 0}, "on_each_pair's_order": {"agree": 8, "disagree": 0, "too_close_to_tell": 7}, "mean_difference": -0.7, "mean_absolute_difference_as_percent_of_the_mean_size": 19.2, "mean_absolute_difference_in_changes_between_members_as_percent_of_their_mean_size": 23.3}}}, {"quantity": "the formation energy of charge −1, in eV, with atoms exchanged with their elements and the Fermi level at the valence edge of GaN", "methods_and_checks": ["Plane-wave PAW DFT, with waves that fade out about a cutoff of 510 eV and end at 561, the one k-point (¼, ¼, ¼) and 0.01 eV of Gaussian smearing. The meta-GGA r²SCAN and the screened hybrid HSE06 each relaxed all the atoms, at a fixed lattice. Each cell is a periodic stack of 200 to 350 atoms or so, and a charge's images are corrected for in a model of layered dielectrics. Each charge has the lowest form that a search found near that site with the charge kept at the defect. Where a level lies outside the stack's gap, one of its charges is only metastable, and may lie several eV over a form that gives its carrier to the bands. A layer's band edges are calculated apart, in the same functional on a k-mesh, and lined up by the potential at its inner atoms. They are the bulk material's, and lack a thin layer's confinement, though a monolayer's are those of the lone sheet. A crystal's have r²SCAN's shift from spin–orbit coupling, which nothing else has, and a glass's lie in the tails of its bands. Against 10 measured levels of dangling bonds at Si and SiC under SiO₂, HSE06 was 0.58 eV off on average (28% of the gap). That failed our check, as it did no better between like cases than predicting no change. On Si its +1/0 levels were on average 0.31 eV too low (28%), and its 0/−1 levels 0.13 eV too high (12%). On SiC those of a C adatom over a second-layer C, which may not be the measured centre, were 2.01 eV too high (62%). Against 46 measured levels of main-group defects in bulk crystals, placed in the middle of such stacks' channels, HSE06 gave a value for 43, and was 0.13 eV off on average (7% of the gap). That missed our marks, but beat predicting no change between like cases. Against 24 measured levels of transition metals placed likewise, HSE06 was 0.18 eV off on average (13% of the gap). That passed our check. Against 7 measured valence offsets of heterojunctions, HSE06 was 0.12 eV off on average (23% of their size). That missed our marks, but beat predicting no change between like cases. HSE06's isotropic hyperfine couplings were a median of 22% from 9 measured ones. That missed our marks, but beat predicting no change between like cases."], "members": [{"member": "5.5 Å into the GaN from interface 1, the Ga face, (0001), of GaN under Al₀.₂₅Ga₀.₇₅N (started beside N69)", "HSE06": 5.04, "HISS": 5.55, "r²SCAN": 4.42}, {"member": "2.9 Å into the GaN from interface 1, the Ga face, (0001), of GaN under Al₀.₂₅Ga₀.₇₅N (started beside N97)", "HSE06": 5.03, "HISS": 5.55, "r²SCAN": 4.42}, {"member": "2.9 Å into the GaN from interface 1, the Ga face, (0001), of GaN under Al₀.₂₅Ga₀.₇₅N (started beside N133)", "HSE06": 5.03, "HISS": 5.55, "r²SCAN": 4.42}, {"member": "2.3 Å into the Al₀.₂₅Ga₀.₇₅N from interface 1, the Ga face, (0001), of GaN under Al₀.₂₅Ga₀.₇₅N (started beside N161)", "HSE06": 4.96, "HISS": 5.46, "r²SCAN": 4.36}, {"member": "2.3 Å into the Al₀.₂₅Ga₀.₇₅N from interface 1, the Ga face, (0001), of GaN under Al₀.₂₅Ga₀.₇₅N (started beside N193)", "HSE06": 4.91, "HISS": 5.44, "r²SCAN": 4.29}, {"member": "4.8 Å into the Al₀.₂₅Ga₀.₇₅N from interface 1, the Ga face, (0001), of GaN under Al₀.₂₅Ga₀.₇₅N (started beside N225)", "HSE06": 4.97, "HISS": 5.46, "r²SCAN": 4.36}], "agreement": {"margin": 0.05, "all methods": {"on_each_member's_sign": {"agree": 6, "disagree": 0}, "on_each_pair's_order": {"agree": 9, "disagree": 0, "too_close_to_tell": 6}}, "HISS against HSE06": {"on_each_member's_sign": {"agree": 6, "disagree": 0}, "on_each_pair's_order": {"agree": 9, "disagree": 0, "too_close_to_tell": 6}, "mean_difference": 0.512, "mean_absolute_difference_as_percent_of_the_mean_size": 10.3, "mean_absolute_difference_in_changes_between_members_as_percent_of_their_mean_size": 29.3}, "r²SCAN against HSE06": {"on_each_member's_sign": {"agree": 6, "disagree": 0}, "on_each_pair's_order": {"agree": 10, "disagree": 0, "too_close_to_tell": 5}, "mean_difference": -0.612, "mean_absolute_difference_as_percent_of_the_mean_size": 12.3, "mean_absolute_difference_in_changes_between_members_as_percent_of_their_mean_size": 14.1}}}, {"quantity": "the level 0/−1, in eV over the valence edge of GaN", "methods_and_checks": ["Plane-wave PAW DFT, with waves that fade out about a cutoff of 510 eV and end at 561, the one k-point (¼, ¼, ¼) and 0.01 eV of Gaussian smearing. The meta-GGA r²SCAN and the screened hybrid HSE06 each relaxed all the atoms, at a fixed lattice. Each cell is a periodic stack of 200 to 350 atoms or so, and a charge's images are corrected for in a model of layered dielectrics. Each charge has the lowest form that a search found near that site with the charge kept at the defect. Where a level lies outside the stack's gap, one of its charges is only metastable, and may lie several eV over a form that gives its carrier to the bands. A layer's band edges are calculated apart, in the same functional on a k-mesh, and lined up by the potential at its inner atoms. They are the bulk material's, and lack a thin layer's confinement, though a monolayer's are those of the lone sheet. A crystal's have r²SCAN's shift from spin–orbit coupling, which nothing else has, and a glass's lie in the tails of its bands. Against 10 measured levels of dangling bonds at Si and SiC under SiO₂, HSE06 was 0.58 eV off on average (28% of the gap). That failed our check, as it did no better between like cases than predicting no change. On Si its +1/0 levels were on average 0.31 eV too low (28%), and its 0/−1 levels 0.13 eV too high (12%). On SiC those of a C adatom over a second-layer C, which may not be the measured centre, were 2.01 eV too high (62%). Against 46 measured levels of main-group defects in bulk crystals, placed in the middle of such stacks' channels, HSE06 gave a value for 43, and was 0.13 eV off on average (7% of the gap). That missed our marks, but beat predicting no change between like cases. Against 24 measured levels of transition metals placed likewise, HSE06 was 0.18 eV off on average (13% of the gap). That passed our check. Against 7 measured valence offsets of heterojunctions, HSE06 was 0.12 eV off on average (23% of their size). That missed our marks, but beat predicting no change between like cases. HSE06's isotropic hyperfine couplings were a median of 22% from 9 measured ones. That missed our marks, but beat predicting no change between like cases."], "members": [{"member": "in charge 0, 5.3 Å into the GaN from interface 1, the Ga face, (0001), of GaN under Al₀.₂₅Ga₀.₇₅N; in charge −1, 5.5 Å into the GaN from interface 1, the Ga face, (0001), of GaN under Al₀.₂₅Ga₀.₇₅N (started beside N69)", "note": "In HSE06 these two charges are never the lowest together.", "HSE06": 2.02, "HISS": 2.42, "TASK": 1.47, "r²SCAN": 1.49}, {"member": "in charge 0, 2.7 Å into the GaN from interface 1, the Ga face, (0001), of GaN under Al₀.₂₅Ga₀.₇₅N; in charge −1, 2.9 Å into the GaN from interface 1, the Ga face, (0001), of GaN under Al₀.₂₅Ga₀.₇₅N (started beside N97)", "note": "In HSE06 these two charges are never the lowest together.", "HSE06": 2.02, "HISS": 2.42, "TASK": 1.47, "r²SCAN": 1.49}, {"member": "in charge 0, 2.7 Å into the GaN from interface 1, the Ga face, (0001), of GaN under Al₀.₂₅Ga₀.₇₅N; in charge −1, 2.9 Å into the GaN from interface 1, the Ga face, (0001), of GaN under Al₀.₂₅Ga₀.₇₅N (started beside N133)", "note": "In HSE06 these two charges are never the lowest together.", "HSE06": 2.02, "HISS": 2.42, "TASK": 1.47, "r²SCAN": 1.49}, {"member": "in charge 0, 2.5 Å into the Al₀.₂₅Ga₀.₇₅N from interface 1, the Ga face, (0001), of GaN under Al₀.₂₅Ga₀.₇₅N; in charge −1, 2.3 Å into the Al₀.₂₅Ga₀.₇₅N from interface 1, the Ga face, (0001), of GaN under Al₀.₂₅Ga₀.₇₅N (started beside N161)", "note": "In HSE06 these two charges are never the lowest together.", "HSE06": 1.96, "HISS": 2.34, "TASK": 1.41, "r²SCAN": 1.44}, {"member": "in charge 0, 2.5 Å into the Al₀.₂₅Ga₀.₇₅N from interface 1, the Ga face, (0001), of GaN under Al₀.₂₅Ga₀.₇₅N; in charge −1, 2.3 Å into the Al₀.₂₅Ga₀.₇₅N from interface 1, the Ga face, (0001), of GaN under Al₀.₂₅Ga₀.₇₅N (started beside N193)", "note": "In HSE06 these two charges are never the lowest together.", "HSE06": 1.91, "HISS": 2.33, "TASK": 1.39, "r²SCAN": 1.38}, {"member": "in charge 0, 5.0 Å into the Al₀.₂₅Ga₀.₇₅N from interface 1, the Ga face, (0001), of GaN under Al₀.₂₅Ga₀.₇₅N; in charge −1, 4.8 Å into the Al₀.₂₅Ga₀.₇₅N from interface 1, the Ga face, (0001), of GaN under Al₀.₂₅Ga₀.₇₅N (started beside N225)", "note": "In HSE06 these two charges are never the lowest together.", "HSE06": 1.97, "HISS": 2.35, "TASK": 1.41, "r²SCAN": 1.45}], "agreement": {"margin": 0.05, "HISS against HSE06": {"on_each_member's_sign": {"agree": 6, "disagree": 0}, "on_each_pair's_order": {"agree": 6, "disagree": 0, "too_close_to_tell": 9}, "mean_difference": 0.397, "mean_absolute_difference_as_percent_of_the_mean_size": 20.0, "mean_absolute_difference_in_changes_between_members_as_percent_of_their_mean_size": 33.3}, "TASK against HSE06": {"on_each_member's_sign": {"agree": 6, "disagree": 0}, "on_each_pair's_order": {"agree": 6, "disagree": 0, "too_close_to_tell": 9}, "mean_difference": -0.547, "mean_absolute_difference_as_percent_of_the_mean_size": 27.6, "mean_absolute_difference_in_changes_between_members_as_percent_of_their_mean_size": 25.6}, "r²SCAN against HSE06": {"on_each_member's_sign": {"agree": 6, "disagree": 0}, "on_each_pair's_order": {"agree": 4, "disagree": 0, "too_close_to_tell": 11}, "mean_difference": -0.527, "mean_absolute_difference_as_percent_of_the_mean_size": 26.6, "mean_absolute_difference_in_changes_between_members_as_percent_of_their_mean_size": 10.3}}}, {"quantity": "the formation energy of charge 0, in eV, with atoms exchanged with their elements", "methods_and_checks": ["Plane-wave PAW DFT, with waves that fade out about a cutoff of 510 eV and end at 561, the one k-point (¼, ¼, ¼) and 0.01 eV of Gaussian smearing. The meta-GGA r²SCAN and the screened hybrid HSE06 each relaxed all the atoms, at a fixed lattice. Each cell is a periodic stack of 200 to 350 atoms or so, and a charge's images are corrected for in a model of layered dielectrics. Each charge has the lowest form that a search found near that site with the charge kept at the defect. Where a level lies outside the stack's gap, one of its charges is only metastable, and may lie several eV over a form that gives its carrier to the bands. A layer's band edges are calculated apart, in the same functional on a k-mesh, and lined up by the potential at its inner atoms. They are the bulk material's, and lack a thin layer's confinement, though a monolayer's are those of the lone sheet. A crystal's have r²SCAN's shift from spin–orbit coupling, which nothing else has, and a glass's lie in the tails of its bands. Against 10 measured levels of dangling bonds at Si and SiC under SiO₂, HSE06 was 0.58 eV off on average (28% of the gap). That failed our check, as it did no better between like cases than predicting no change. On Si its +1/0 levels were on average 0.31 eV too low (28%), and its 0/−1 levels 0.13 eV too high (12%). On SiC those of a C adatom over a second-layer C, which may not be the measured centre, were 2.01 eV too high (62%). Against 46 measured levels of main-group defects in bulk crystals, placed in the middle of such stacks' channels, HSE06 gave a value for 43, and was 0.13 eV off on average (7% of the gap). That missed our marks, but beat predicting no change between like cases. Against 24 measured levels of transition metals placed likewise, HSE06 was 0.18 eV off on average (13% of the gap). That passed our check. Against 7 measured valence offsets of heterojunctions, HSE06 was 0.12 eV off on average (23% of their size). That missed our marks, but beat predicting no change between like cases. HSE06's isotropic hyperfine couplings were a median of 22% from 9 measured ones. That missed our marks, but beat predicting no change between like cases."], "members": [{"member": "5.3 Å into the GaN from interface 1, the Ga face, (0001), of GaN under Al₀.₂₅Ga₀.₇₅N (started beside N69)", "HSE06": 3.02, "HISS": 3.13, "r²SCAN": 2.93}, {"member": "2.7 Å into the GaN from interface 1, the Ga face, (0001), of GaN under Al₀.₂₅Ga₀.₇₅N (started beside N97)", "HSE06": 3.02, "HISS": 3.13, "r²SCAN": 2.93}, {"member": "2.7 Å into the GaN from interface 1, the Ga face, (0001), of GaN under Al₀.₂₅Ga₀.₇₅N (started beside N133)", "HSE06": 3.02, "HISS": 3.13, "r²SCAN": 2.93}, {"member": "2.5 Å into the Al₀.₂₅Ga₀.₇₅N from interface 1, the Ga face, (0001), of GaN under Al₀.₂₅Ga₀.₇₅N (started beside N161)", "HSE06": 3.0, "HISS": 3.11, "r²SCAN": 2.92}, {"member": "2.5 Å into the Al₀.₂₅Ga₀.₇₅N from interface 1, the Ga face, (0001), of GaN under Al₀.₂₅Ga₀.₇₅N (started beside N193)", "HSE06": 3.0, "HISS": 3.11, "r²SCAN": 2.92}, {"member": "5.0 Å into the Al₀.₂₅Ga₀.₇₅N from interface 1, the Ga face, (0001), of GaN under Al₀.₂₅Ga₀.₇₅N (started beside N225)", "HSE06": 2.99, "HISS": 3.11, "r²SCAN": 2.92}], "agreement": {"margin": 0.05, "all methods": {"on_each_member's_sign": {"agree": 6, "disagree": 0}, "on_each_pair's_order": {"agree": 0, "disagree": 0, "too_close_to_tell": 15}}, "HISS against HSE06": {"on_each_member's_sign": {"agree": 6, "disagree": 0}, "on_each_pair's_order": {"agree": 0, "disagree": 0, "too_close_to_tell": 15}, "mean_difference": 0.112, "mean_absolute_difference_as_percent_of_the_mean_size": 3.7, "mean_absolute_difference_in_changes_between_members_as_percent_of_their_mean_size": null}, "r²SCAN against HSE06": {"on_each_member's_sign": {"agree": 6, "disagree": 0}, "on_each_pair's_order": {"agree": 0, "disagree": 0, "too_close_to_tell": 15}, "mean_difference": -0.0833, "mean_absolute_difference_as_percent_of_the_mean_size": 2.8, "mean_absolute_difference_in_changes_between_members_as_percent_of_their_mean_size": null}}}]}